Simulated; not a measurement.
{"formula": "CsK2Cu2Cl7", "space_group": "I4/mmm", "property": "magnetic ground state among collinear orders", "method": {"name": "r²SCAN+rVV10", "program": "dft", "known_error": "On oxides and halides that come out as metals without a U in our tests, it told rightly whether a magnet has a net moment or is an antiferromagnet in 25 of 44, and gave moments to 32 of 38 that have no magnetic order. Its competing phases and elements may have used any of our builds. Put on one zero, their energies agreed within 0.13 meV per atom in nine of ten, but about one magnetic run in fifty ended in another state."}, "notes": ["The moments are spins alone, and a site's is that within a sphere whose radius is about 0.4 of its atom's shortest bond.", "A label such as Cl2 counts that element's sites, in the structure's order.", "Without a U, r²SCAN+rVV10 can turn an insulating oxide or halide with moments into a metal.", "r²SCAN+rVV10 can give a metal moments that are too large, or that the real one lacks, and can choose the wrong order."], "caution": "Some of these results are doubtful; see the notes after them.", "structure": {"cell": {"a": 4.872, "c": 24.759}, "sites": [["Cs", "2a", 0, 0, 0], ["K", "4e", 0, 0, 0.1815], ["Cu", "4e", 0, 0, 0.4012], ["Cl", "2b", 0, 0, 0.5], ["Cl", "4e", 0, 0, 0.306], ["Cl", "8g", 0, 0.5, 0.0988]], "relaxed_in": "r²SCAN+rVV10", "starting_structure": "a calculated one from the Alexandria database"}, "values": {"magnetic_order": "antiferromagnetic", "kind_of_order_is_decided_in_this_method": true, "net_moment_μB_per_formula_unit": 0.0, "site_moments_μB": {"Cu": [0.42, -0.42], "Cl2": [0.07, -0.07], "Cl3": [0.06, -0.06]}, "list_of_orders": [{"order": "the ground state's order (spins opposed in none of the Cu–Cu pairs at 4.83 Å, all at 4.92 Å and none at 8.30 Å)", "energy_meV_per_magnetic_atom": -16.2}, {"order": "spins opposed in none of the Cu–Cu pairs at 4.83 Å, all at 4.92 Å and all at 8.30 Å", "energy_meV_per_magnetic_atom": -16.0}, {"order": "spins opposed in half of the Cu–Cu pairs at 4.83 Å, none at 4.92 Å and half at 8.30 Å (0.2 μB on Cu)", "energy_meV_per_magnetic_atom": -5.1}, {"order": "spins opposed in half of the Cu–Cu pairs at 4.83 Å, all at 4.92 Å and half at 8.30 Å (0.2 μB on Cu)", "energy_meV_per_magnetic_atom": -1.5}, {"order": "no moments", "energy_meV_per_magnetic_atom": 0}]}, "ground_state": {"method": "r²SCAN+rVV10", "program": "dft", "energy_above_hull_meV_per_atom": 23}, "notes_on_the_results": {"notes": ["By their coarse meshes of k-points, the list's energies can be several meV off.", "Spins are parallel out to 4.87 Å, and opposed in all of the Cu–Cu pairs at 4.89 Å and in none at 6.89 Å. The spins form (001) layers 4.9 to 7.5 Å apart, two up and two down. The pairs that Cl bridges at over 140° are Cu–Cl–Cu at 4.87 Å (180°), all parallel; and Cu–Cl–Cu at 4.89 Å (180°), all opposed.", "This is the lowest state found from ten collinear starts. The list's distances and energies, per Cu, are from rougher runs with fewer k-points, on the structure relaxed from parallel spins. With the two compared states relaxed and with the full k-points, this state lies 13.3 meV per Cu below the state without moments."]}}